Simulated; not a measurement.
{"formula": "CaNiGa2", "space_group": "Cmcm", "property": "plasma frequency and Fermi velocity", "method": {"name": "r²SCAN", "program": "The DFT code and BoltzTraP2 26.3.1", "known_error": "In our tests on 28 metals, its plasma frequencies missed the measured ones by 13% in the median and were mostly too high, most of all in the magnets Fe and FeSn, at 1.7 and 2.6 times the measured."}, "notes": ["BoltzTraP2 interpolated the bands from 1680 irreducible k-points. The sums over the Fermi surface are at 300 K, without spin–orbit coupling. The plasma frequency is Drude's, unscreened. All electrons are taken to have one mean free path λ, which isn't calculated. Correlations that make electrons heavier are left out."], "structure": {"cell": {"a": 4.003, "b": 10.407, "c": 6.898}, "sites": [["Ca", "4c", 0, 0.0552, 0.25], ["Ni", "4c", 0, 0.7813, 0.25], ["Ga", "8f", 0, 0.3349, 0.0573]], "relaxed_in": "r²SCAN", "starting_structure": "a measured one from the Crystallography Open Database"}, "values": {"plasma_frequency_eV": 4.93, "rms_fermi_velocity_1e5_m_per_s": 6.18, "resistivity_times_mean_free_path_1e-16_ohm_m2": 13.1, "lowest_plasma_frequency_eV": 3.89, "highest_plasma_frequency_eV": 5.57, "resistivity_times_mean_free_path_along_best_axis_1e-16_ohm_m2": 11.0, "resistivity_times_mean_free_path_along_worst_axis_1e-16_ohm_m2": 18.7}, "ground_state": {"method": "r²SCAN", "program": "dft", "energy_above_hull_meV_per_atom": 5, "magnetic_order": "none"}, "notes_on_the_results": {"notes": ["The plasma frequency is 5.57 eV along c, 5.18 along a and 3.89 along b, with a root mean square of 4.93.", "The resistivity times λ is 11.0 × 10⁻¹⁶ Ω m² along c, 11.7 along a and 18.7 along b, with a harmonic mean of 13.1."]}, "run_times": {"this_property": ["r²SCAN single point with band energies (8 atoms, 320 k-points, bands at 102 k-points): 17 s on 4 vCPUs (AMD EPYC).", "r²SCAN single point with band energies, 6 runs (8 atoms, 320 k-points): from 7 s (bands at 264 k-points) to 34 s (bands at 1,680 k-points) on 16 vCPUs (AMD EPYC), summing to 81 s.", "BoltzTraP2, band interpolation and Boltzmann transport, 4 runs (8 atoms): from 5 s (5 bands, 102 irreducible k-points) to 18 s (6 bands, 1,680 irreducible k-points) on 4 vCPUs (Intel Xeon), summing to 40 s.", "Together these used 25 vCPU-minutes."]}}